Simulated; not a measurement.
{"formula": "SrAg2NiF6", "space_group": "P2_1/c", "property": "refractive index and optical absorption", "method": {"name": "r²SCAN+U by independent particles, moved to HSE06's gap, without excitons, local fields, phonons or spin–orbit coupling", "program": "dft", "known_error": "We have no test on magnets, and in our tests on 54 other crystals with direct gaps over 1.2 eV, it missed the refractive index measured below the gap by 3% on average."}, "notes": ["In a magnet one shift for all transitions is crude, and those within an ion's own shell, which colour many such crystals, are missing.", "The onsets share the error of HSE06's gap. In our tests on 44 magnetic insulators of 3d metals, HSE06 missed the measured gap, mostly an edge of absorption, by 0.7 eV on average, and was usually too wide.", "The remaining notes are on the crystal's structure and ground state.", "In our tests on five chlorides and bromides, the gap in r²SCAN with a U was up to 1.5 eV too narrow. We have tested no fluoride, whose gap may be several eV too narrow.", "r²SCAN+U can choose the wrong magnetic order, or give one to a crystal that really has none."], "caution": "The crystal's structure or ground state is in some doubt; see the notes after the results.", "values": {"refractive_index_at_long_wavelengths": 1.6, "electronic_permittivity": 2.57, "refractive_index_at_589_nm": 1.62, "birefringence_at_long_wavelengths": 0.007, "birefringence_at_589_nm": 0.008, "abbe_number": 56, "onset_of_direct_absorption_at_1_per_μm_eV": 4.8, "onset_above_band_gap_eV": 0.81, "onset_of_direct_absorption_at_10_per_μm_eV": 6.76, "direct_absorption_at_589_nm_per_μm": 0, "efficiency_of_an_ideal_solar_cell_0.5_μm_thick_by_direct_absorption_percent": 0.0}, "structure": {"cell": {"a": 5.79, "b": 5.989, "c": 10.022, "beta": 123.95}, "sites": [["Ag", "4e", 0.2725, 0.059, 0.7518], ["Sr", "2a", 0, 0, 0], ["Ni", "2d", 0.5, 0, 0.5], ["F", "4e", 0.1535, 0.0567, 0.277], ["F", "4e", 0.2845, 0.6786, 0.0626], ["F", "4e", 0.4025, 0.2217, 0.072]], "relaxed_in": "r²SCAN+U (U = 2.4 eV on Ni)", "starting_structure": "a calculated one from the Alexandria database"}, "ground_state": {"method": "r²SCAN+U", "program": "dft", "energy_above_hull_meV_per_atom": 62, "magnetic_order": "ferromagnetic", "kind_of_order_is_decided_in_this_method": false}, "notes_on_the_results": {"notes": ["Every transition is moved up by 1.41 eV, which makes the least direct gap 4.01 eV, as in HSE06. The band gap in HSE06 is 3.99 eV, and without a phonon or the flip of a spin nothing is absorbed between the two.", "The transition across r²SCAN+U's least direct gap, at Γ, is forbidden or nearly so: its Kane energy 2|p|²/m is under 0.01 eV. The first transition at that point whose mean Kane energy is 1 eV or more lies 2.63 eV higher.", "Direct absorption that is under 1 per μm, but can still matter in a thick piece, begins at the least direct gap of 4.01 eV.", "Some polarisation reaches 1 per μm at 4.70 eV, and at 4.93 eV all of them do, a spread of 0.23 eV. The first polarisation lies along a and the last perpendicular to the ab plane, 87° apart.", "Up to 11 eV, the mean ε₂, smoothed by 0.1 eV, has a peak of 2.6 at 10.0 eV.", "The remaining notes are on the crystal's structure and ground state.", "The magnetic order is undecided, since the lowest states are too close to rank with confidence."]}, "run_times": {"this_property": ["HSE06 single point with band energies (20 atoms, 24 k-points, bands at 4 k-points, spin-polarised): 59 s on 16 vCPUs (AMD EPYC).", "r²SCAN+U single point with independent-particle optics (20 atoms, 140 k-points, 192 bands, k·p interpolation between the k-points, spin-polarised): 99 s on 16 vCPUs (AMD EPYC).", "r²SCAN+U single point with independent-particle optics (20 atoms, 140 k-points, 1 k-point for the optics, 52 empty bands, spin-polarised): 69 s on 16 vCPUs (AMD EPYC).", "Together these used 61 vCPU-minutes."]}}